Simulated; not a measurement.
{"formula": "Sc0.75Zr0.25Ni2Sn", "space_group": "Fm-3m", "property": "random alloy", "of": {"alloy": "Sc1-xZrxNi2Sn", "x": 0.25}, "method": {"name": "r²SCAN on a special quasirandom cell of 64 atoms, at 0 K and without the entropy of mixing", "program": "The DFT code, and icet 4.0 for the arrangement", "known_error": "We have no test on such alloys, and in our tests on eight alloys of two metals, the mixing energy missed the measured or fitted one by 17 meV per atom on average, and by 48 in Cu–Au."}, "notes": ["Neither end member was found to have moments, and the cell was calculated without spin.", "The cell holds only 4 Zr atoms, so it is a rough stand-in for a random alloy.", "The distances are means over each shared site's 8 nearest atoms.", "r²SCAN puts grey tin, the reference for Sn, about 0.1 eV per atom too far below white tin, the metal (against the real difference in Mehl et al., arXiv:2010.07168). So a metal's formation energy can be about 0.1 eV too high for each Sn atom, as our fit to measured intermetallics also finds, with a wide scatter. That changes its energy above the hull only where elemental Sn is a competing phase."], "values": {"mixing_energy_meV_per_atom": 1.3, "interaction_parameter_eV_per_shared_site": 0.028, "formation_energy_eV_per_atom": -0.523, "density_g_per_cm3": 8.05, "volume_Å3_per_atom": 15.09, "volume_above_vegards_law_percent": 0.2, "mean_nearest_neighbour_distances_Å": {"Sc–Ni": 2.71, "Zr–Ni": 2.67}}, "structure": {"cell": {"a": 6.227}, "sites": [[{"Sc": 0.75, "Zr": 0.25}, "4a", 0, 0, 0], ["Ni", "8c", 0.25, 0.25, 0.25], ["Sn", "4b", 0.5, 0.5, 0.5]], "relaxed_in": "r²SCAN", "starting_structure": "one between the relaxed ScNi2Sn and Ni2ZrSn, both begun in the structure of ScNi2Sn, which is a measured one from the Crystallography Open Database"}, "ground_state": {"method": "r²SCAN", "program": "dft", "energy_above_hull_meV_per_atom": 26}, "notes_on_the_results": {"notes": ["Among measured and predicted phases the hull is of ScNi4Sn (F-43m), Sc3Ni4Sn3 (P3m1) and ZrNiSn (F-43m), and lies 25 meV per atom below the end members in this structure, from which the mixing energy is taken.", "The mixing energy takes the end members on the cell's own k-points, and would be 0.9 meV per atom with them on their usual meshes. In our tests on small cells of metals, the k-points left errors of up to 4 meV per atom in the mixing energy.", "The structure is the supercell's average, in ScNi2Sn's symmetry, and the atoms lie up to 0.07 Å from its sites. A learned potential took the relaxation's first steps, and DFT finished it.", "The formation energy is relative to hcp Sc (ferromagnetic in r²SCAN, unlike the real metal; the moments lower that metal by about 40 meV per Sc atom), ω-Zr (lower in r²SCAN than its usual form), ferromagnetic fcc Ni and grey Sn."]}, "run_times": {"this_property": ["r²SCAN single point, 10 runs: from 5 s (4 atoms, 5×5×5 k-mesh, spin-polarised) to 11 s (8 atoms, 256 k-points, spin-polarised, light settings) on 4 vCPUs (AMD EPYC), summing to 75 s.", "r²SCAN relaxation, 2 runs (4 atoms): 7 s (9×9×9 k-mesh, 5 steps) and 13 s (15×15×15 k-mesh, 4 steps) on 4 vCPUs (AMD EPYC).", "r²SCAN single point with band energies (4 atoms, 9×9×9 k-mesh, bands at 132 k-points): 6 s on 4 vCPUs (AMD EPYC).", "r²SCAN single point with density of states (4 atoms, 13×13×13 k-mesh): 6 s on 4 vCPUs (AMD EPYC).", "r²SCAN+SOC single point with density of states (4 atoms, 13×13×13 k-mesh): 11 s on 16 vCPUs (Intel Xeon).", "The learned potential PET-OMat, first guess at the structure, which DFT may not use (4 atoms): 7 s on 4 vCPUs (AMD EPYC).", "r²SCAN single point, 6 runs (4 atoms): from 4 s (5×5×5 k-mesh, spin-polarised) to 7 s (2,000 k-points) on 4 vCPUs (AMD EPYC), summing to 34 s.", "r²SCAN single point (64 atoms, 5×5×5 k-mesh): 5.7 min on 16 vCPUs (AMD EPYC).", "r²SCAN relaxation, 2 runs (4 atoms, 4 steps): 7 s (9×9×9 k-mesh) and 11 s (15×15×15 k-mesh) on 4 vCPUs (AMD EPYC).", "r²SCAN relaxation (64 atoms, 48 k-points, 4 steps): 4.0 min on 16 vCPUs (AMD EPYC).", "r²SCAN single point with band energies (4 atoms, 9×9×9 k-mesh, bands at 132 k-points): 8 s on 4 vCPUs (AMD EPYC).", "The learned potential PET-MAD, relaxations of the shaken end members, with the choice of their supercell (64 atoms): 28 s on 4 vCPUs (AMD EPYC).", "icet and the learned potential PET-MAD, search for a special quasirandom structure, and its relaxation to start DFT from (64 atoms): 21 s on 4 vCPUs (AMD EPYC).", "Together these used 2.9 vCPU-hours.", "Of these, the runs added for a random alloy's supercell (methods run: r²SCAN, a learned potential) used 2.8 vCPU-hours.", "A calculation may also rest on runs that weren't added for it.", "Its runs, timed or not, include those on its pure end members."]}}